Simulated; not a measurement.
{"formula": "C9H17NO6", "space_group": "P2_1", "property": "relaxed structure and formation energy", "method": {"name": "r²SCAN+rVV10", "program": "dft", "known_error": "On molecular and organic crystals with hydrogen in our tests, none with a Hubbard U, it put 14 formation energies 0.1 eV per atom below their measured enthalpies, and made volumes 5% too small, on average. Its competing phases and elements may have used one too. Put on one zero, their energies agreed within 0.13 meV per atom in nine of ten, but about one magnetic run in fifty ended in another state."}, "notes": ["The hull is built from a list of measured and predicted phases of these elements, in the same method. Most of those were relaxed by a learned potential and then loosely by DFT, which in a few left the potential's cell as it was.", "The formation energy leaves out zero-point energy, which matters with so much hydrogen, and in our tests those of compounds rich in N–H bonds lay 0.06 to 0.19 eV per atom below their measured enthalpies.", "An organic compound can lie far above the hull and still keep, since its bonds change only over high barriers.", "The groups are judged by their atoms' distances, and leave out bonds to metals.", "A label such as C1 counts that element's sites, in the structure's order.", "The formation energy is relative to graphite, H₂ molecules, O₂ molecules and N₂ molecules.", "Our list of phases has no other structure of this formula, so none was compared.", "The gap in r²SCAN+rVV10 is typically 20 to 30% too narrow, by our tests."], "structure": {"cell": {"a": 4.753, "b": 16.596, "c": 6.528, "beta": 100.17}, "sites": [["C", "2a", -0.0043, 0, 0.2724], ["C", "2a", 0.0178, 0.7551, 0.1664], ["C", "2a", 0.0573, 0.1655, 0.8216], ["C", "2a", 0.1327, 0.9499, 0.6321], ["C", "2a", 0.1987, 0.2051, 0.1763], ["C", "2a", 0.2927, 0.1525, 1.0103], ["C", "2a", 0.2481, 0.9758, 0.4371], ["C", "2a", 0.3817, 0.9345, 0.8086], ["C", "2a", 0.4237, 0.2219, 0.3662], ["H", "2a", 0.0079, 0.1789, 0.2217], ["H", "2a", 0.0471, 0.8136, 0.8837], ["H", "2a", 0.0157, 1.0018, 0.6791], ["H", "2a", 0.0774, 0.2933, 0.7284], ["H", "2a", 0.1276, 0.628, 0.1647], ["H", "2a", 0.1218, 0.1506, 0.6741], ["H", "2a", 0.2319, 0.3979, 0.4794], ["H", "2a", 0.3229, 0.0899, 0.0583], ["H", "2a", 0.2465, 0.7671, 0.1961], ["H", "2a", 0.2765, 0.318, 0.0553], ["H", "2a", 0.2168, 0.4747, 1.0115], ["H", "2a", 0.3376, 0.2575, 0.4811], ["H", "2a", 0.38, 0.9093, 0.2231], ["H", "2a", 0.3805, 0.0296, 0.4763], ["H", "2a", 0.4996, 0.1738, 0.9798], ["H", "2a", 0.395, 0.7548, 0.6746], ["H", "2a", 0.4973, 0.6646, 0.5642], ["O", "2a", 0.0276, 0.4576, 0.8978], ["O", "2a", 0.0444, 0.3815, 0.4025], ["O", "2a", 0.1635, 0.5544, 0.6945], ["O", "2a", 0.3943, 0.8706, 0.9129], ["O", "2a", 0.4158, 0.9127, 0.3743], ["O", "2a", 0.4371, 0.491, 0.1621], ["N", "2a", 0.1015, 0.2805, 0.0537]], "relaxed_in": "r²SCAN+rVV10", "before_relaxation": {"source": "a measured one from the Crystallography Open Database", "space_group": "P2_1", "cell": {"a": 4.91, "b": 17.009, "c": 6.698, "beta": 101.83}, "sites": [["C", "2a", 0.0101, 0, 0.3147], ["C", "2a", 0.022, 0.758, 0.1944], ["C", "2a", 0.049, 0.1734, 0.7968], ["C", "2a", 0.1488, 0.9494, 0.6725], ["C", "2a", 0.1679, 0.2079, 0.1457], ["C", "2a", 0.233, 0.1516, 0.9876], ["C", "2a", 0.2561, 0.9774, 0.4821], ["C", "2a", 0.3896, 0.9319, 0.8463], ["C", "2a", 0.399, 0.2186, 0.3248], ["H", "2a", 0.0091, 0.1899, 0.1929], ["H", "2a", 0.039, 0.8116, 0.934], ["H", "2a", 0.0415, 0.9913, 0.714], ["H", "2a", 0.0682, 0.2876, 0.7162], ["H", "2a", 0.117, 0.6433, 0.225], ["H", "2a", 0.1412, 0.1641, 0.6851], ["H", "2a", 0.163, 0.3956, 0.429], ["H", "2a", 0.1938, 0.0982, 0.0245], ["H", "2a", 0.2162, 0.766, 0.2315], ["H", "2a", 0.232, 0.3086, 0.037], ["H", "2a", 0.25, 0.4796, 0.958], ["H", "2a", 0.3325, 0.234, 0.4422], ["H", "2a", 0.37, 0.9096, 0.303], ["H", "2a", 0.3711, 0.023, 0.5177], ["H", "2a", 0.421, 0.1551, 0.9797], ["H", "2a", 0.4776, 0.7585, 0.7059], ["H", "2a", 0.4985, 0.6708, 0.6472], ["O", "2a", 0.017, 0.4579, 0.8478], ["O", "2a", 0.0278, 0.3834, 0.3702], ["O", "2a", 0.1424, 0.5541, 0.6573], ["O", "2a", 0.4029, 0.8688, 0.9432], ["O", "2a", 0.4229, 0.9167, 0.4224], ["O", "2a", 0.4274, 0.4863, 0.1202], ["N", "2a", 0.0916, 0.2817, 0.0253]]}}, "values": {"formation_energy_eV_per_atom": -0.516, "energy_above_hull_meV_per_atom": 132, "cohesive_energy_eV_per_atom": 4.48, "band_gap_eV": 5.18, "gap_is_direct": true, "least_direct_gap_eV": 5.18, "density_g_per_cm3": 1.54, "volume_Å3_per_atom": 7.68, "magnetic_order": "none", "covalent_groups_of_non_metals_per_formula_unit": {"C4H5O6": 1, "C5H12N": 1}, "dimensions_of_bonding": 1, "is_polar": true, "nearest_neighbours_Å": {"H–O": 0.97, "H–N": 1.03, "C–H": 1.09, "C–O": 1.22}, "neighbours": {"C1 and C8": "2 O at 1.22 to 1.30 Å (125 to 126° apart) and 1 C at 1.52 Å", "C2": "2 H at 1.09 Å (107° apart), 1 N at 1.51 Å and 1 C at 1.53 Å (N–C–C 105°)", "C3 and C6": "2 H at 1.09 to 1.10 Å (107° apart) and 2 C at 1.52 to 1.53 Å (C–C–C 103 to 104°)", "C4 and C7": "1 H at 1.10 Å, 1 O at 1.41 to 1.42 Å and 2 C at 1.52 to 1.53 Å", "C5": "1 H at 1.09 Å, 1 N at 1.51 Å and 2 C at 1.51 and 1.52 Å", "C9": "3 H at 1.09 Å and 1 C at 1.51 Å", "H1, H3, H4, H5, H6, H8, H9, H12, H14, H15, H16 and H17": "1 C at 1.09 to 1.10 Å", "H2 and H10": "1 N at 1.03 to 1.04 Å, facing 1 O at 1.77 to 1.88 Å (N–H···O 151 to 171°)", "H7": "1 O at 0.98 Å, facing 1 O at 1.79 Å (O–H···O 172°)", "H11": "2 O at 1.10 and 1.33 Å (175° apart)", "H13": "1 O at 0.97 Å, facing 1 O at 2.14 Å (O–H···O 162°)", "O1 and O2": "1 H at 0.98 to 1.10 Å and 1 C at 1.30 to 1.41 Å", "O3 and O4": "1 C at 1.22 to 1.26 Å", "O5": "1 H at 0.97 Å and 1 C at 1.42 Å", "O6": "1 C at 1.26 Å and 1 H at 1.33 Å", "N": "2 H at 1.03 and 1.04 Å (106° apart) and 2 C at 1.51 Å (C–N–C 108°)"}, "lowest_mixture_of_other_formulas": [{"formula": "H2O", "space_group": "R-3", "share_of_atoms": 0.455, "formation_energy_eV_per_atom": -1.067, "structure_is_from": "the Materials Project"}, {"formula": "C", "share_of_atoms": 0.258}, {"formula": "NH3·H2O", "space_group": "Pbca", "share_of_atoms": 0.212, "formation_energy_eV_per_atom": -0.675}, {"formula": "CH4", "space_group": "I-43m", "share_of_atoms": 0.076, "formation_energy_eV_per_atom": -0.258, "structure_is_from": "the Materials Project"}], "energy_above_that_mixture_meV_per_atom": 132}, "measured": ["The calculation began from the structure of COD 4511431 (Sakurai et al., Crystal Growth & Design, 2006, doi:10.1021/cg060041s).", "Measured: volume 8.29 Å³/atom (293 K, diffraction)."], "notes_on_the_results": {"notes": ["DFT reaches this structure both by itself and after a learned potential has taken the relaxation's first steps. No distortion of lower symmetry was looked for, except any that an order of spins or orbitals brings, so the crystal may be unstable against one.", "Its volume ends 7% smaller than in the measured structure from which it began. The calculation leaves out thermal and zero-point expansion.", "The strongest bonds, judged by their lengths, form chains and separate C₅H₁₂N groups, and the shortest contact between those is H–O at 1.77 Å. Between atoms other than H it is O–O at 2.77 Å.", "No moments survive from a start with parallel spins.", "The band gap is direct, at the zone-boundary point k = (0.5, 0, 0). Here k is in the reciprocal axes of the conventional cell."]}, "run_times": {"relaxation_and_ground_state": ["The learned potential PET-MAD, first guess at the structure, which DFT may not use (66 atoms): 36 s on 4 vCPUs (Intel Xeon).", "r²SCAN+rVV10 single point, 2 runs (66 atoms, 18 k-points, spin-polarised): 24 to 25 s each on 16 vCPUs (AMD EPYC).", "r²SCAN+rVV10 relaxation, 3 runs (66 atoms): from 27 s (12 k-points, 11 steps) to 49 s (18 k-points, 14 steps) on 16 vCPUs (AMD EPYC), summing to 1.9 min.", "r²SCAN+rVV10 single point with band energies, 2 runs (66 atoms, 20 k-points): 30 s (bands at 42 k-points) and 40 s (bands at 61 k-points) on 16 vCPUs (AMD EPYC).", "Together these used 64 vCPU-minutes."]}}